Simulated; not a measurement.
{"material": "amorphous Hf₅₂Si₃₃La₁₅ oxide", "family": "amorphous high-κ oxides", "design": {"base": "Hf", "second": "Si", "second_percent": 33, "third": "La", "third_percent": 15, "fourth": null, "fourth_percent": 0, "nitrogen": 0}, "nominal_atomic_percent": {"Hf": 17.78, "La": 5.13, "O": 65.81, "Si": 11.28}, "method": "The learned potential PET-MAD-S 1.6 cooled 6 melts of about 101 atoms (starting temperature 4200 to 4500 K) at 92 to 99 K/ps, with its pressure corrected to DFT's, to 45% of their starting temperature, and then to 300 K in a few ps. r²SCAN+rVV10 then relaxed each glass's atoms and volume at 0 K. Springs kept the hot anions from pairing. So fast a quench leaves more disorder than a real glass has, and the composition may really crystallise or unmix. VASP then calculated the cells in r²SCAN+rVV10 at one k-point, without spin. A cell counts as relaxed if no force is over 0.15 eV/Å. A learned potential proposes how the ions follow a strain or a field, and directions in which it slides are pinned. That can leave one cell's modulus a fifth too high. The moduli are Voigt's averages, an upper bound. Neighbours are counted within 1.32 times the cation's usual distance to its three nearest anions, and their means are over the cations. The mean bond length averages each kind of bond's median. The formation energy is from the elements' crystals and molecules, whose runs had their own cutoff and k-meshes, with no correction. The electrons' responses are plain r²SCAN's. The spectrum is of independent electrons on a finer mesh, with the empty bands raised by HSE06's shift. Tauc's line is fitted where α is 30,000 to 200,000 per cm, and no gap is given where it ends well below the cells' lowest transitions. The index is at 633 nm, from ε∞ in a finite field, with that spectrum's dispersion.", "check_against_measurements": {"summary": "Against measurements on dense films and bulk glasses of oxides and oxynitrides, this method's mean error, and its root-mean-square error in a change, were: density 1% low and 5% (45 cases); Young's modulus 18% low and 21% (29 cases); index 1% high and 3% (34 cases); dielectric constant κ 3% low and 37% (76 cases); Tauc gap 13% low and 23% (31 cases, and 1 with no value). Over amorphous materials of all sorts, they were 1% high and 2% for 50 bond lengths, and 1% high and 13% for 53 coordination numbers. No formation energy or thermal conductivity was compared.", "properties": {"density": {"bar": "met", "least_change_taken_as_resolved": "12%"}, "Young's modulus": {"bar": "missed, with an error in a change of 21% (23% among films), against a bar of 11% and 64% for predicting no change", "least_change_taken_as_resolved": "26%"}, "refractive index": {"bar": "missed, with an error in a change of 4.1% among films, against a bar of 3.5% and 19% for predicting no change", "least_change_taken_as_resolved": "7%"}, "dielectric constant κ": {"bar": "missed, with an error in a change of 37% (45% among films), against a bar of 15% and 90% for predicting no change", "least_change_taken_as_resolved": "57%"}, "Tauc gap": {"bar": "missed, with an error in a change of 23%, against a bar of 9% and 39% for predicting no change", "least_change_taken_as_resolved": "26%"}, "mean bond length": {"bar": "missed, with an error in a change of 2.7% among films, against a bar of 2% and 22% for predicting no change", "least_change_taken_as_resolved": "4%"}, "mean coordination number": {"bar": "missed, with an error in a change of 13% (15% among films), against a bar of 10% and 69% for predicting no change", "least_change_taken_as_resolved": "17%"}}}, "density_g_per_cm3": {"mean": 6.631, "standard_error": 0.08, "cells": 6}, "youngs_modulus_gpa": {"mean": 107.098, "standard_error": 2.072, "cells": 6}, "refractive_index": {"mean": 1.889, "standard_error": 0.012, "cells": 4}, "static_dielectric_constant": {"mean": 14.43, "standard_error": 0.963, "cells": 4}, "tauc_gap_ev": {"mean": 5.842, "standard_error": 0.023, "cells": 4}, "mean_coordination": {"mean": 5.649, "standard_error": 0.031, "cells": 6}, "mean_bond_length_angstrom": {"mean": 2.069, "standard_error": 0.009, "cells": 6}, "formation_energy_ev_per_atom": {"mean": -3.489, "standard_error": 0.012, "cells": 6}, "reuss_lower_bound_on_youngs_modulus_gpa": 94.407, "neighbours": {"Hf": {"O": {"number": 6.148, "median_distance_angstrom": 2.093}}, "La": {"O": {"number": 7.375, "median_distance_angstrom": 2.511}}, "O": {"Hf": {"number": 1.66, "median_distance_angstrom": 2.093}, "La": {"number": 0.59, "median_distance_angstrom": 2.511}, "Si": {"number": 0.688, "median_distance_angstrom": 1.633}}, "Si": {"O": {"number": 4.044, "median_distance_angstrom": 1.633}}}, "spectrum": {"note": "Near and below the gap it includes the defect states that so fast a quench leaves.", "photon_energy_ev": [4.8, 5.3, 5.8, 6.3, 6.8, 7.3, 7.8, 8.3, 8.8], "epsilon_2": [0.0, 0.001, 0.026, 0.249, 0.895, 2.13, 3.012, 3.646, 3.892]}, "notes_on_the_results": {"remarks": ["HSE06's highest filled and lowest empty levels at Γ, which may be a defect's, lie 5.32, 5.33, 5.73, 5.62 eV apart in the cells. It puts the six levels on each side of the gap 1.21 eV further apart, on average, than r²SCAN does.", "Tauc's line is fitted to the cells' mean r²SCAN spectrum of independent electrons, raised by that much, where α is 30,000 to 200,000 cm⁻¹. α first reaches 10,000 cm⁻¹ at 6.05 eV and 100,000 cm⁻¹ at 6.70 eV.", "The cells' own indices are 1.853, 1.903, 1.894, 1.905, and those cells' mean density is 6.569 g/cm³."]}, "run_times": ["melt and quench on the learned potential PET-MAD-S 1.6 (with VASP's single points, to correct its pressure), 6 runs (100 to 102 atoms): 5,151 to 7,364 s each on 4 vCPUs (AMD EPYC).", "r²SCAN+rVV10 relaxation in VASP, 6 runs (100 to 102 atoms): 292 to 3,160 s each on 16 vCPUs (AMD EPYC, Intel Xeon).", "r²SCAN response to a field in VASP, 4 runs (100 to 102 atoms): 1,309 to 2,462 s each on 16 vCPUs (AMD EPYC, Intel Xeon).", "r²SCAN+rVV10 force constants in VASP, 4 runs (100 to 102 atoms): 553 to 827 s each on 16 vCPUs (AMD EPYC).", "r²SCAN+rVV10 elastic constants in VASP, 6 runs (100 to 102 atoms): 1,068 to 1,814 s each on 16 vCPUs (AMD EPYC, Intel Xeon).", "HSE06 levels in VASP, 4 runs (100 to 102 atoms): 227 to 406 s each on 16 vCPUs (AMD EPYC, Intel Xeon).", "r²SCAN optical spectrum in VASP, 4 runs (100 to 102 atoms): 650 to 830 s each on 16 vCPUs (AMD EPYC, Intel Xeon)."]}